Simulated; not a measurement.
{"formula": "CuMn3Br8", "space_group": "C2/m", "property": "Bader charges", "method": {"name": "r²SCAN+U+rVV10 (U = 1.7 eV on Mn), with Bader's analysis of the density", "program": "our DFT code", "known_error": "In our tests on over 100 crystals, our DFT code's and VASP's mean charges of an element differed by 0.01 e in the median, and by about 0.3 e at most, in perchlorates, where our DFT code's match a calculation with all the electrons."}, "notes": ["Sites are numbered by element in the order of the structure's list, and are given only where an element's atoms differ by 0.05 e or more.", "A Bader charge is not an oxidation state: in a salt it's usually smaller, and in an alloy it also counts how the atoms share the space.", "Our own script averages the atoms' charges, and gives any maximum of the density on a bond between two like atoms of a non-metal or metalloid to those atoms.", "The remaining notes are on the crystal's structure and ground state.", "r²SCAN binds monovalent Cu in halides too weakly against divalent Cu and the metal, by 0.3 to 0.5 eV for each Cu atom in our tests against measurement. So it makes the real CuCl, CuBr and CuI unstable, and halides with less Cu too stable.", "r²SCAN+U+rVV10 can choose the wrong magnetic order, or give one to a crystal that really has none."], "caution": "The crystal's structure or ground state is in some doubt; see the notes after the results.", "values": {"mean_charges_e": {"Cu": 0.86, "Mn": 1.35, "Br": -0.61}, "charges_of_unlike_sites_e": {"Br1": -0.54, "Br2": -0.67, "Br3": -0.62}, "mean_basin_volumes_Å3": {"Cu": 11.8, "Mn": 12.0, "Br": 33.2}}, "structure": {"cell": {"a": 13.078, "b": 7.724, "c": 7.702, "beta": 126.17}, "sites": [["Cu", "2a", 0, 0, 0], ["Mn", "2b", 0, 0.5, 0], ["Mn", "4e", 0.25, 0.25, 0], ["Br", "4i", 0.231, 0, 0.2319], ["Br", "4i", 0.2463, 0, 0.7545], ["Br", "8j", -0.0003, 0.2514, 0.7563]], "relaxed_in": "r²SCAN+U+rVV10 (U = 1.7 eV on Mn)", "starting_structure": "a calculated one from the Alexandria database"}, "ground_state": {"method": "r²SCAN+U+rVV10", "program": "our DFT code", "energy_above_hull_meV_per_atom": 23, "magnetic_order": "antiferromagnetic"}, "notes_on_the_results": {"notes": ["The remaining notes are on the crystal's structure and ground state.", "In its magnetic order, a distortion shifts atoms by up to 0.01 Å, which is averaged out in the structure that is given.", "The crystal has moments on Cu, which has no U, and in our tests on such compounds so narrow a gap in r²SCAN+U+rVV10 was typically a seventh of HSE06's."]}, "run_times": {"this_property": ["Our DFT code, r²SCAN+U+rVV10 single point with Bader charges (24 atoms, 192 k-points, spin-polarised): 6.3 min on 16 vCPUs (Intel Xeon)."]}}